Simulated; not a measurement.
{"formula": "Rb3TlV2Cl9", "space_group": "C2/m", "property": "band gap", "method": {"name": "HSE06, without phonons or spin–orbit coupling, but for the values that name the coupling", "program": "dft", "known_error": "In our tests on 44 magnetic insulators of 3d metals, HSE06 missed the measured gap, mostly an edge of absorption, by 0.7 eV on average, and was usually too wide."}, "notes": ["Whether the gap is direct is judged in the zone of the magnetic cell, which is twice as large as the crystal's primitive cell and folds its bands.", "HSE06 can hold up moments and open a false gap in a compound that is really a metal, as many with one d electron or a mixed valence are.", "That is with the moments along c, and is only an estimate, since a magnet's band edges may be other states in the two methods.", "The remaining notes are on the crystal's structure and ground state.", "r²SCAN+U+rVV10 can choose the wrong magnetic order, or give one to a crystal that really has none.", "With a U, an order of the d orbitals can distort a crystal far more than it really does."], "caution": "Some of these results are doubtful; see the notes after them.", "structure": {"cell": {"a": 12.161, "b": 7.108, "c": 9.95, "beta": 90.42}, "sites": [["Rb", "2a", 0, 0, 0], ["Rb", "4i", 0.3315, 0, 0.2793], ["Tl", "2c", 0, 0, 0.5], ["V", "4i", 0.3353, 0, 0.8525], ["Cl", "2b", 0, 0.5, 0], ["Cl", "4e", 0.25, 0.25, 0], ["Cl", "4i", 0.1728, 0, 0.7216], ["Cl", "8j", 0.0853, 0.259, 0.281]], "relaxed_in": "r²SCAN+U+rVV10 (U = 1 eV on V)", "starting_structure": "a calculated one from the Alexandria database"}, "values": {"band_gap_eV": 0.59, "gap_type": "indirect, but nearly direct", "least_direct_gap_eV": 0.61, "band_gap_with_spin_orbit_eV": 0.59, "sizes_of_the_largest_moments_within_atomic_spheres_μB": {"V": 2.35}}, "ground_state": {"method": "r²SCAN+U+rVV10", "program": "dft", "energy_above_hull_meV_per_atom": 65, "band_gap_eV": 0.19, "band_gap_with_spin_orbit_eV": 0.19, "magnetic_order": "antiferromagnetic"}, "notes_on_the_results": {"notes": ["HSE06's state is the lower of two that were found with the d or f orbitals filled differently, by 1 meV per atom.", "Spin–orbit coupling doesn't change the gap in r²SCAN+U+rVV10 on this structure, and so is taken not to change HSE06's.", "The coupling changes the ground state's gap by at most a third, and on average narrows its direct gaps by under a third of the least one, so the bands are taken not to be inverted by it.", "The remaining notes are on the crystal's structure and ground state.", "The crystal's relaxation began in space group P-3m1 with 15 atoms in the primitive cell, and didn't keep that symmetry."]}, "run_times": {"this_property": ["HSE06 single point with band energies, 3 runs (30 atoms, 10 k-points, spin-polarised): from 1.7 min (bands at 5 k-points) to 3.1 min (bands at 8 k-points) on 32 vCPUs (Intel Xeon), summing to 7.5 min.", "PBEsol+U single point, 2 runs (30 atoms, 4 k-points, spin-polarised): 23 to 51 s each on 4 vCPUs (Intel Xeon).", "PBEsol+U search for the lowest filling of the orbitals (30 atoms, 4 k-points, spin-polarised, light settings): 9.1 min on 4 vCPUs (Intel Xeon).", "Together these used 4.7 vCPU-hours."]}}